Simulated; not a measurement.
{"formula": "Rh2MnAl", "space_group": "P4/mmm", "property": "plasma frequency and Fermi velocity", "method": {"name": "r²SCAN", "program": "The DFT code and BoltzTraP2 26.3.1", "known_error": "In our tests on 28 metals, its plasma frequencies missed the measured ones by 13% in the median and were mostly too high, most of all in the magnets Fe and FeSn, at 1.7 and 2.6 times the measured."}, "notes": ["BoltzTraP2 interpolated the bands from 432 irreducible k-points. The sums over the Fermi surface are at 300 K, without spin–orbit coupling, averaged over magnetic domains. The plasma frequency is Drude's, unscreened. All electrons are taken to have one mean free path λ, which isn't calculated. Correlations that make electrons heavier are left out.", "These are the figures of the magnetic order that is given, and can change much with that order.", "The remaining notes are on the crystal's structure and ground state.", "r²SCAN can give a metal moments that are too large, or that the real one lacks, and can choose the wrong order."], "caution": "The crystal's structure or ground state is in some doubt; see the notes after the results.", "structure": {"cell": {"a": 2.988, "c": 6.101}, "sites": [["Rh", "2g", 0, 0, 0.2608], ["Mn", "1c", 0.5, 0.5, 0], ["Al", "1d", 0.5, 0.5, 0.5]], "relaxed_in": "r²SCAN", "starting_structure": "a calculated one from the Open Quantum Materials Database"}, "values": {"plasma_frequency_eV": 4.14, "rms_fermi_velocity_1e5_m_per_s": 4.62, "resistivity_times_mean_free_path_1e-16_ohm_m2": 14.1, "lowest_plasma_frequency_eV": 3.79, "highest_plasma_frequency_eV": 4.3, "resistivity_times_mean_free_path_along_best_axis_1e-16_ohm_m2": 13.2, "resistivity_times_mean_free_path_along_worst_axis_1e-16_ohm_m2": 16.4}, "ground_state": {"method": "r²SCAN", "program": "dft", "energy_above_hull_meV_per_atom": 15, "magnetic_order": "antiferromagnetic"}, "notes_on_the_results": {"notes": ["The plasma frequency is 4.30 eV in the ab plane and 3.79 along c, with a root mean square of 4.14. On their own k-mesh, these sums have 0.42 states per eV and atom at the Fermi level.", "The resistivity times λ is 13.2 × 10⁻¹⁶ Ω m² in the ab plane and 16.4 along c, with a harmonic mean of 14.1.", "The remaining notes are on the crystal's structure and ground state.", "The crystal lies 15 meV per atom above another structure of this formula, one from the Materials Project in space group Fm-3m.", "In its magnetic order, a distortion shifts atoms by up to 0.02 Å, which is averaged out in the structure that is given."]}, "run_times": {"this_property": ["r²SCAN single point with band energies, 6 runs (16 atoms, 1,024 k-points, spin-polarised): from 34 s (bands at 72 k-points) to 87 s (bands at 320 k-points) on 16 vCPUs, summing to 5.1 min.", "BoltzTraP2, band interpolation and Boltzmann transport, 3 runs (16 atoms, 16 bands): from 4 s (72 irreducible k-points) to 5 s (432 irreducible k-points) on 4 vCPUs (AMD EPYC), summing to 14 s.", "Together these used 82 vCPU-minutes."]}}